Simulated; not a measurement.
{"material": "Ca(001) on Sc₂O₃(110) (bixbyite structure)", "family": "metal films on oxides and halides", "design": {"metal": "Ca(001)", "substrate": "Sc2O3(110)"}, "interface": "Ca(001) on Sc₂O₃(110) (bixbyite structure)", "metal_structure": "fcc", "model": "A clean film on a clean face, at 0 K. It is strained to a common cell with at least six of its atoms to a layer, and never to a smaller one or a multiple of that, even where the two lattices match, so it usually meets the face at many different sites. The work of adhesion is the work to part them, or twice the metal's surface energy if that is less. The contact angle follows from it by the Young–Dupré equation.", "method": "r²SCAN+rVV10 with PAW at 450 eV, in the DFT code. The learned potential PET-MAD searched for the face's reconstruction and the film's placing, and DFT relaxed the lowest that it found, with the ceramic's lower half held and the film's outer layers rigid. There is no dipole correction. Each material's crystal and surface energy, and an insulator's band edges, were calculated once beforehand, and aren't among this design's timed runs.", "check_against_measurements": {"summary": "The work of adhesion was compared with published wetting, mostly read at second hand (Harding 1970, Ogino 1973, Li 1992, Gladkikh 2015, and others). Nearly all is of liquid drops, whose works were divided by 0.78, the median ratio of the liquids' measured tensions to the calculated surface energies. On 46 pairs, changes were 0.73 J/m² off, against 0.84 for predicting none, but changes of substrate alone were no better than predicting none, and Fe, Co and Ni on silica came out about 1 J/m² too low. So the least change is supported only for a change of metal. A single contact angle, fitted to all pairs, does better, at 0.60. Pairs that reacted in the laboratory were left out, though some are allowed here, such as Ti on MgO. The angle was not scored, and the height and the barrier are unchecked. Three pairs that were found later, on Y₂O₃ and BaTiO₃, were missed by 0.4 to 0.6 J/m², and leave those figures nearly as they are. Only 16 of the listed crystals were compared, so the rest are unchecked, as are films of Sb, Bi and compounds.", "properties": {"work of adhesion": {"bar": "missed, with an error in a change of 0.73 J/m² where at most 0.45 was allowed, and 73% of signs right where 80% were needed", "least_change_taken_as_resolved": "0.8 J/m²"}}, "failed": {"a work of adhesion's change between two substrates": "an error in a change of 0.68 J/m², against a bar of 0.45 and 0.60 for predicting no change"}}, "warnings": ["A barrier below about 1 eV may be no barrier at all, since r²SCAN's Fermi level stops near its own conduction edge, which lies up to 0.8 eV below HSE06's."], "caution": "Some of these results are doubtful; see the notes after them.", "work_of_adhesion_J_per_m2": 1.1, "work_to_part_J_per_m2": 1.19, "work_to_part_before_sides_relax_J_per_m2": 1.76, "work_to_part_by_PET_MAD_J_per_m2": 1.07, "given_back_as_sides_relax_J_per_m2": {"film": 0.38, "ceramic": 0.18}, "contact_angle_degrees": 0, "metal_surface_energy_J_per_m2": 0.55, "ceramic_surface_energy_mean_of_both_faces_J_per_m2": 1.65, "first_layer_above_highest_ceramic_atom_angstrom": 1.74, "first_layer_to_nearest_ceramic_atom": {"Ca–Sc": {"least_angstrom": 3.2, "mean_angstrom": 3.38, "film_atoms": 9, "film_atoms_near_the_least": 8, "near_means_within_angstrom": 0.35}, "Ca–O": {"least_angstrom": 2.2, "mean_angstrom": 2.29, "film_atoms": 9, "film_atoms_near_the_least": 8, "near_means_within_angstrom": 0.35}}, "in_the_top_angstrom_of_a_cell_of_the_bare_face": "6 O and 4 Sc", "area_angstrom2": 136.2, "film_principal_strains": [0.0211, -0.0373], "angle_as_laid_between_film_shortest_in_plane_bond_and_face_shortest_repeat_degrees": 27.2, "k_mesh": [3, 2, 1], "electron_barrier_with_HSE06_edges_eV": 0.97, "ceramic_HSE06_gap_on_its_mesh_eV": 5.7, "barrier_range_over_the_middle_atoms_eV": 0.26, "barrier_definition": "The bulk's HSE06 conduction edge, lined up on the electrostatic potential at the slab's middle atoms, less the slab's r²SCAN+rVV10 Fermi level. The range is the span of those atoms' line-ups. That span is between single sites of a thin, relaxed slab, and isn't the mean's error. In 173 test designs the innermost atoms alone moved the mean by at most about 0.25 eV.", "bulk_HSE06_and_r2SCAN_edges_seconds_on_16_CPUs": 738, "structure_relaxed_by_PET_MAD": {"cell_angstrom": [[8.498, 0.0, 0.0], [2.833, 16.025, 0.0], [0.0, 0.0, 34.211]], "elements": ["Sc", "Sc", "O", "O", "O", "O", "O", "O", "Sc", "Sc", "Sc", "Sc", "O", "O", "O", "O", "O", "O", "Sc", "Sc", "O", "O", "Sc", "Sc", "O", "O", "O", "O", "Sc", "Sc", "Sc", "Sc", "O", "O", "O", "O", "Sc", "Sc", "O", "O", "Sc", "Sc", "O", "O", "O", "O", "O", "O", "Sc", "Sc", "Sc", "Sc", "O", "O", "O", "O", "O", "O", "Sc", "Sc", "O", "O", "Sc", "Sc", "O", "O", "O", "O", "Sc", "Sc", "Sc", "Sc", "O", "O", "O", "O", "Sc", "Sc", "O", "O", "Sc", "Sc", "O", "O", "O", "O", "O", "O", "Sc", "Sc", "Sc", "Sc", "O", "O", "O", "O", "O", "O", "Sc", "Sc", "O", "O", "Sc", "Sc", "O", "O", "O", "O", "Sc", "Sc", "Sc", "Sc", "O", "O", "O", "O", "Sc", "Sc", "O", "O", "Sc", "Sc", "O", "O", "O", "O", "O", "O", "Sc", "Sc", "Sc", "Sc", "O", "O", "O", "O", "O", "O", "Sc", "Sc", "O", "O", "Sc", "Sc", "O", "O", "O", "O", "Sc", "Sc", "Sc", "Sc", "O", "O", "O", "O", "Sc", "Sc", "O", "O", "Ca", "Ca", "Ca", "Ca", "Ca", "Ca", "Ca", "Ca", "Ca", "Ca", "Ca", "Ca", "Ca", "Ca", "Ca", "Ca", "Ca", "Ca", "Ca", "Ca", "Ca", "Ca", "Ca", "Ca", "Ca", "Ca", "Ca", "Ca", "Ca", "Ca", "Ca", "Ca", "Ca", "Ca", "Ca", "Ca"], "positions_angstrom": [[1.056, 5.086, 5.617], [6.721, 13.098, 5.617], [5.356, 1.201, 5.5], [2.523, 9.213, 5.5], [4.778, 6.732, 5.508], [10.444, 14.744, 5.508], [8.932, 7.026, 5.58], [6.099, 15.039, 5.58], [4.031, 2.662, 5.794], [9.697, 10.674, 5.794], [6.845, 6.725, 5.796], [4.013, 14.737, 5.796], [0.856, 0.672, 5.874], [6.522, 8.684, 5.874], [7.66, 4.728, 5.83], [4.827, 12.741, 5.83], [2.112, 3.327, 5.669], [7.778, 11.339, 5.669], [7.277, 0.722, 5.96], [4.444, 8.734, 5.96], [4.845, 3.979, 7.0], [10.511, 11.991, 7.0], [1.596, 7.855, 7.01], [7.261, 15.867, 7.01], [2.138, 5.746, 7.156], [7.804, 13.758, 7.156], [7.808, 2.316, 7.304], [4.976, 10.328, 7.304], [4.238, 5.977, 7.326], [9.903, 13.99, 7.326], [1.361, 2.012, 7.245], [7.027, 10.024, 7.245], [3.474, 1.665, 7.42], [9.14, 9.677, 7.42], [6.303, 6.198, 7.683], [3.47, 14.211, 7.683], [6.873, 4.112, 7.621], [4.04, 12.124, 7.621], [3.655, 7.965, 7.674], [9.321, 15.977, 7.674], [4.021, 3.147, 8.888], [9.687, 11.16, 8.888], [0.818, 0.73, 8.933], [6.483, 8.743, 8.933], [9.319, 7.304, 8.915], [6.487, 15.316, 8.915], [1.894, 3.238, 8.996], [7.559, 11.25, 8.996], [1.614, 5.288, 9.134], [7.28, 13.3, 9.134], [7.296, 1.279, 9.107], [4.464, 9.291, 9.107], [8.089, 4.862, 9.195], [5.256, 12.874, 9.195], [3.776, 5.174, 9.267], [9.442, 13.186, 9.267], [6.062, 3.002, 9.269], [3.229, 11.015, 9.269], [7.292, 6.878, 9.362], [4.459, 14.89, 9.362], [6.336, 0.096, 10.507], [3.503, 8.108, 10.507], [1.61, 1.864, 10.559], [7.275, 9.876, 10.559], [3.761, 2.042, 10.587], [9.427, 10.054, 10.587], [6.078, 5.863, 10.77], [3.245, 13.876, 10.77], [7.081, 16.023, 10.808], [9.914, 8.01, 10.808], [7.076, 4.009, 10.836], [4.243, 12.021, 10.836], [8.086, 2.149, 10.91], [5.254, 10.161, 10.91], [1.897, 5.97, 11.083], [7.562, 13.982, 11.083], [4.046, 6.153, 11.085], [9.712, 14.165, 11.085], [7.829, 7.912, 11.157], [4.996, 15.924, 11.157], [6.888, 1.14, 12.287], [4.062, 9.167, 12.304], [8.076, 4.998, 12.455], [5.257, 12.998, 12.464], [1.893, 2.831, 12.426], [7.57, 10.828, 12.457], [6.073, 3.134, 12.5], [3.253, 11.145, 12.522], [6.886, 6.734, 12.545], [4.053, 14.732, 12.542], [4.046, 2.722, 12.541], [9.719, 10.734, 12.566], [3.758, 4.781, 12.69], [9.433, 12.783, 12.69], [4.848, 0.724, 12.728], [2.011, 8.747, 12.745], [4.852, 7.296, 12.756], [10.516, 15.292, 12.764], [1.612, 4.875, 12.803], [7.29, 12.884, 12.819], [4.863, 16.004, 14.01], [7.694, 8.0, 14.027], [7.261, 3.862, 14.039], [4.451, 11.871, 14.073], [7.818, 1.78, 14.062], [4.993, 9.794, 14.118], [2.142, 6.33, 14.273], [7.854, 14.331, 14.281], [1.41, 1.992, 14.248], [7.1, 10.02, 14.292], [4.239, 6.032, 14.264], [9.938, 14.004, 14.29], [6.318, 5.674, 14.421], [3.51, 13.679, 14.423], [3.484, 2.217, 14.561], [9.18, 10.254, 14.654], [4.043, 0.13, 14.478], [9.708, 8.182, 14.501], [0.802, 3.981, 14.688], [6.494, 12.013, 14.736], [6.857, 7.11, 15.824], [4.059, 15.148, 15.805], [3.612, 4.717, 15.89], [9.345, 12.746, 16.01], [6.441, 3.258, 15.892], [3.663, 11.301, 15.976], [4.741, 7.242, 15.964], [10.431, 15.249, 15.948], [7.27, 1.248, 15.994], [4.48, 9.308, 16.092], [1.591, 5.249, 16.04], [7.338, 13.299, 16.089], [5.219, 0.873, 16.125], [2.426, 8.904, 16.183], [0.921, 1.183, 16.171], [6.635, 9.171, 16.206], [8.89, 6.958, 16.234], [6.095, 14.988, 16.235], [4.393, 2.84, 16.297], [10.154, 10.897, 16.464], [9.159, 4.12, 17.644], [6.529, 12.186, 17.695], [4.417, 5.783, 17.416], [10.198, 13.912, 17.525], [6.507, 6.024, 17.694], [3.812, 14.166, 17.673], [3.198, 1.851, 17.763], [8.985, 9.778, 17.98], [7.009, 3.94, 17.699], [4.355, 12.115, 17.745], [7.055, 16.038, 17.626], [9.889, 7.964, 17.598], [2.51, 6.294, 17.856], [8.253, 14.441, 17.927], [7.56, 1.919, 18.008], [4.888, 10.059, 18.089], [1.154, 2.177, 17.87], [6.977, 10.218, 17.85], [4.987, 3.904, 18.091], [2.304, 12.041, 18.23], [9.896, 5.269, 19.512], [9.046, 9.286, 20.418], [10.831, 12.289, 20.494], [12.822, 15.125, 19.806], [15.282, 18.854, 19.778], [15.108, 6.509, 19.906], [13.421, 9.727, 20.313], [7.391, 13.215, 19.682], [9.806, 16.989, 19.962], [5.642, 4.079, 23.003], [6.963, 7.897, 23.264], [8.454, 11.522, 23.249], [10.304, 14.948, 23.091], [12.128, 18.498, 22.624], [10.808, 6.173, 22.9], [11.812, 9.709, 23.367], [13.594, 13.028, 23.0], [15.356, 16.427, 22.829], [7.99, 5.152, 25.937], [9.563, 8.713, 25.937], [11.137, 12.274, 25.937], [12.711, 15.835, 25.937], [14.285, 19.396, 25.937], [13.026, 6.933, 25.937], [14.599, 10.494, 25.937], [7.675, 14.055, 25.937], [9.249, 17.616, 25.937], [5.472, 4.262, 28.711], [7.045, 7.823, 28.711], [8.619, 11.384, 28.711], [10.193, 14.945, 28.711], [11.767, 18.506, 28.711], [10.508, 6.042, 28.711], [12.081, 9.604, 28.711], [13.655, 13.164, 28.711], [15.229, 16.726, 28.711]]}, "structure_relaxed_by_DFT": {"cell_angstrom": [[8.498, 0.0, 0.0], [2.833, 16.025, 0.0], [0.0, 0.0, 34.211]], "elements": ["Sc", "Sc", "O", "O", "O", "O", "O", "O", "Sc", "Sc", "Sc", "Sc", "O", "O", "O", "O", "O", "O", "Sc", "Sc", "O", "O", "Sc", "Sc", "O", "O", "O", "O", "Sc", "Sc", "Sc", "Sc", "O", "O", "O", "O", "Sc", "Sc", "O", "O", "Sc", "Sc", "O", "O", "O", "O", "O", "O", "Sc", "Sc", "Sc", "Sc", "O", "O", "O", "O", "O", "O", "Sc", "Sc", "O", "O", "Sc", "Sc", "O", "O", "O", "O", "Sc", "Sc", "Sc", "Sc", "O", "O", "O", "O", "Sc", "Sc", "O", "O", "Sc", "Sc", "O", "O", "O", "O", "O", "O", "Sc", "Sc", "Sc", "Sc", "O", "O", "O", "O", "O", "O", "Sc", "Sc", "O", "O", "Sc", "Sc", "O", "O", "O", "O", "Sc", "Sc", "Sc", "Sc", "O", "O", "O", "O", "Sc", "Sc", "O", "O", "Sc", "Sc", "O", "O", "O", "O", "O", "O", "Sc", "Sc", "Sc", "Sc", "O", "O", "O", "O", "O", "O", "Sc", "Sc", "O", "O", "Sc", "Sc", "O", "O", "O", "O", "Sc", "Sc", "Sc", "Sc", "O", "O", "O", "O", "Sc", "Sc", "O", "O", "Ca", "Ca", "Ca", "Ca", "Ca", "Ca", "Ca", "Ca", "Ca", "Ca", "Ca", "Ca", "Ca", "Ca", "Ca", "Ca", "Ca", "Ca", "Ca", "Ca", "Ca", "Ca", "Ca", "Ca", "Ca", "Ca", "Ca", "Ca", "Ca", "Ca", "Ca", "Ca", "Ca", "Ca", "Ca", "Ca"], "positions_angstrom": [[1.056, 5.086, 5.617], [6.721, 13.098, 5.617], [5.356, 1.201, 5.5], [2.523, 9.213, 5.5], [4.778, 6.732, 5.508], [10.444, 14.744, 5.508], [8.932, 7.026, 5.58], [6.099, 15.039, 5.58], [4.031, 2.662, 5.794], [9.697, 10.674, 5.794], [6.845, 6.725, 5.796], [4.013, 14.737, 5.796], [0.856, 0.672, 5.874], [6.522, 8.684, 5.874], [7.66, 4.728, 5.83], [4.827, 12.741, 5.83], [2.112, 3.327, 5.669], [7.778, 11.339, 5.669], [7.277, 0.722, 5.96], [4.444, 8.734, 5.96], [4.845, 3.979, 7.0], [10.511, 11.991, 7.0], [1.596, 7.855, 7.01], [7.261, 15.867, 7.01], [2.138, 5.746, 7.156], [7.804, 13.758, 7.156], [7.808, 2.316, 7.304], [4.976, 10.328, 7.304], [4.238, 5.977, 7.326], [9.903, 13.99, 7.326], [1.361, 2.012, 7.245], [7.027, 10.024, 7.245], [3.474, 1.665, 7.42], [9.14, 9.677, 7.42], [6.303, 6.198, 7.683], [3.47, 14.211, 7.683], [6.873, 4.112, 7.621], [4.04, 12.124, 7.621], [3.655, 7.965, 7.674], [9.321, 15.977, 7.674], [4.021, 3.147, 8.888], [9.687, 11.16, 8.888], [0.818, 0.73, 8.933], [6.483, 8.743, 8.933], [9.319, 7.304, 8.915], [6.487, 15.316, 8.915], [1.894, 3.238, 8.996], [7.559, 11.25, 8.996], [1.614, 5.288, 9.134], [7.28, 13.3, 9.134], [7.296, 1.279, 9.107], [4.464, 9.291, 9.107], [8.089, 4.862, 9.195], [5.256, 12.874, 9.195], [3.776, 5.174, 9.267], [9.442, 13.186, 9.267], [6.062, 3.002, 9.269], [3.229, 11.015, 9.269], [7.292, 6.878, 9.362], [4.459, 14.89, 9.362], [6.336, 0.096, 10.507], [3.503, 8.108, 10.507], [1.61, 1.864, 10.559], [7.275, 9.876, 10.559], [3.761, 2.042, 10.587], [9.427, 10.054, 10.587], [6.078, 5.863, 10.77], [3.245, 13.876, 10.77], [7.081, 16.023, 10.808], [9.914, 8.01, 10.808], [7.076, 4.009, 10.836], [4.243, 12.021, 10.836], [8.086, 2.149, 10.91], [5.254, 10.161, 10.91], [1.897, 5.97, 11.083], [7.562, 13.982, 11.083], [4.046, 6.153, 11.085], [9.712, 14.165, 11.085], [7.829, 7.912, 11.157], [4.996, 15.924, 11.157], [6.874, 1.139, 12.307], [4.047, 9.165, 12.325], [8.086, 4.999, 12.411], [5.263, 13.001, 12.42], [1.89, 2.828, 12.392], [7.563, 10.826, 12.422], [6.067, 3.14, 12.47], [3.244, 11.153, 12.488], [6.882, 6.729, 12.576], [4.045, 14.724, 12.568], [4.039, 2.723, 12.562], [9.71, 10.728, 12.594], [3.764, 4.78, 12.66], [9.433, 12.78, 12.662], [4.847, 0.715, 12.709], [2.013, 8.737, 12.724], [4.851, 7.294, 12.731], [10.511, 15.289, 12.739], [1.616, 4.873, 12.828], [7.287, 12.876, 12.844], [4.856, 16.009, 13.973], [7.691, 8.01, 13.994], [7.277, 3.859, 14.036], [4.462, 11.864, 14.07], [7.825, 1.774, 14.021], [4.998, 9.79, 14.07], [2.152, 6.342, 14.243], [7.853, 14.337, 14.257], [1.408, 1.991, 14.251], [7.098, 10.016, 14.299], [4.243, 6.028, 14.286], [9.928, 13.994, 14.303], [6.332, 5.675, 14.386], [3.51, 13.678, 14.386], [3.483, 2.219, 14.523], [9.179, 10.258, 14.604], [4.037, 0.128, 14.501], [9.705, 8.182, 14.534], [0.806, 3.986, 14.641], [6.49, 12.018, 14.687], [6.864, 7.122, 15.838], [4.046, 15.152, 15.801], [3.637, 4.722, 15.842], [9.348, 12.736, 15.952], [6.465, 3.256, 15.846], [3.684, 11.316, 15.924], [4.74, 7.245, 15.935], [10.419, 15.248, 15.908], [7.264, 1.252, 15.99], [4.473, 9.308, 16.079], [1.599, 5.278, 16.06], [7.336, 13.313, 16.121], [5.218, 0.873, 16.093], [2.426, 8.906, 16.15], [0.918, 1.189, 16.136], [6.631, 9.197, 16.182], [8.901, 7.008, 16.196], [6.083, 15.017, 16.195], [4.407, 2.856, 16.285], [10.15, 10.896, 16.472], [9.16, 4.111, 17.563], [6.504, 12.174, 17.652], [4.429, 5.803, 17.444], [10.184, 13.912, 17.513], [6.556, 5.968, 17.573], [3.815, 14.153, 17.612], [3.191, 1.889, 17.682], [8.971, 9.819, 17.887], [7.024, 3.928, 17.69], [4.367, 12.095, 17.724], [7.044, 16.053, 17.645], [9.914, 7.98, 17.645], [2.468, 6.227, 17.738], [8.206, 14.396, 17.813], [7.54, 1.888, 17.949], [4.828, 10.036, 18.0], [1.152, 2.166, 17.87], [6.957, 10.182, 17.893], [4.98, 3.895, 18.04], [2.298, 12.032, 18.158], [9.944, 5.238, 19.473], [8.969, 9.244, 20.432], [10.81, 12.195, 20.391], [12.739, 15.098, 19.717], [15.282, 18.833, 19.694], [15.214, 6.445, 19.786], [13.082, 9.289, 20.05], [7.373, 13.294, 19.642], [9.825, 17.112, 19.939], [5.561, 4.133, 22.822], [6.868, 7.921, 23.157], [8.452, 11.544, 23.14], [10.274, 14.944, 22.934], [12.071, 18.654, 22.453], [10.665, 6.299, 22.822], [11.813, 9.758, 23.27], [13.586, 12.953, 22.805], [15.269, 16.396, 22.587], [7.946, 5.192, 25.763], [9.52, 8.753, 25.763], [11.094, 12.314, 25.763], [12.667, 15.875, 25.763], [14.241, 19.436, 25.763], [12.982, 6.972, 25.763], [14.556, 10.533, 25.763], [7.631, 14.094, 25.763], [9.205, 17.655, 25.763], [5.428, 4.302, 28.537], [7.002, 7.863, 28.537], [8.576, 11.424, 28.537], [10.149, 14.985, 28.537], [11.723, 18.546, 28.537], [10.464, 6.082, 28.537], [12.038, 9.643, 28.537], [13.612, 13.204, 28.537], [15.185, 16.765, 28.537]]}, "work_of_adhesion_is_capped": "The calculated work to part is larger than the metal's own work of cohesion, so the work of adhesion is the latter. The work to part is the interface's, and a margin of under about 0.1 J/m² doesn't settle which would break first.", "notes_on_the_results": {"warnings": ["The first layer's atoms have moved sideways against one another by 1.2 Å in rms, so that layer has turned or rearranged under the rest of the film, and the results are for that structure. In PET-MAD this placing takes 1.07 J/m² to part, against a median of 1.03 for all 16."]}, "run_times": ["search of a film's placings with PET-MAD (196 atoms): 142 s on 16 vCPUs (Intel Xeon).", "r²SCAN+rVV10 relaxation of a slab, 6 runs (36 to 196 atoms): 30 to 1,664 s each on 16 vCPUs (AMD EPYC).", "r²SCAN+rVV10 levels of a slab (196 atoms): 216 s on 16 vCPUs (Intel Xeon)."]}